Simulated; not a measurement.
{"formula": "KSeO2F", "space_group": "P2_1/m", "property": "quasiparticle band gap", "method": {"name": "G₀W₀ from r²SCAN, without phonons or spin–orbit coupling, but for the values that name the coupling", "program": "dft", "known_error": "In our tests on 25 oxides such as SnO₂, CaO and LaAlO₃, G₀W₀ from r²SCAN missed 12 measured band gaps by 0.4 eV on average, either way, and lay 0.3 above 13 edges of absorption."}, "notes": ["For the gap with spin–orbit coupling, each band edge is moved as the coupling moves it in r²SCAN.", "Excitons absorb light below this gap: by some tens of meV in a covalent semiconductor, by up to several tenths of an eV in an oxide, and by 1 to 4 eV where molecular ions or separate groups, such as NO₂⁻ or VO₄³⁻, hold them.", "The DFT code gives the quasiparticle levels, and our own scripts extrapolate them in plane waves and k-points and interpolate them onto a denser mesh of k-points.", "Coordinates of k are in the reciprocal axes of the conventional cell."], "values": {"band_gap_eV": 6.89, "gap_type": "indirect, but nearly direct", "valence_top_at": "zone-boundary point k = (0.5, 0, 0)", "conduction_bottom_at": "zone-boundary point k = (0.5, 0, −0.5)", "least_direct_gap_eV": 6.91, "least_direct_gap_at": "zone-boundary point k = (0.5, 0, 0)", "numerical_error_eV": 0.07, "quasiparticle_weight_at_valence_top": 0.79, "quasiparticle_weight_at_conduction_bottom": 0.83, "gap_between_the_same_states_in_r²SCAN_eV": 3.86, "gap_between_the_same_states_with_bare_exchange_eV": 12.5, "band_gap_with_spin_orbit_eV": 6.89, "least_direct_gap_with_spin_orbit_eV": 6.91}, "structure": {"cell": {"a": 4.532, "b": 5.991, "c": 7.171, "beta": 109.75}, "sites": [["K", "2e", 0.1537, 0.25, 0.3237], ["Se", "2e", 0.4394, 0.25, 0.8477], ["O", "4f", 0.3622, 0.03, 0.7028], ["F", "2e", 0.0664, 0.25, 0.9117]], "relaxed_in": "r²SCAN", "starting_structure": "a calculated one from the Materials Project"}, "ground_state": {"method": "r²SCAN", "program": "dft", "energy_above_hull_meV_per_atom": 0, "band_gap_eV": 3.85, "magnetic_order": "none"}, "notes_on_the_results": {"notes": ["Other k-points, in another valley or along a flat band, lie so near an edge in energy that whether the gap is direct is too close to tell. Taken at face value, the valence band is about as high at a point near k = (0.5, 0.25, 0) as at the zone-boundary point k = (0.5, 0, 0), and the conduction band is 0.02 eV higher at the zone-boundary point k = (0.5, 0, 0) than at the zone-boundary point k = (0.5, 0, −0.5).", "On 32 k-points, with the screening and the empty bands cut off at 100 eV, G₀W₀'s gap is an unconverged 6.66 eV. Extrapolating the mesh, from 16 and 32 points, changes that by 0.00 eV. Extrapolating the basis, by runs with harder PAW files and cutoffs of up to 260 eV on a coarser mesh, and by a remainder that is fitted to higher cutoffs in small cells, changes it by +0.23 eV. The numerical error is about ±0.07 eV, mostly from the basis.", "Spin–orbit coupling changes r²SCAN's gap by under 0.02 eV."]}, "run_times": {"this_property": ["G₀W₀@r²SCAN quasiparticle energies with their ground state, 4 runs (10 atoms): from 8 s (4 k-points, 460 bands, 100 eV screening cutoff) to 26 s (4 k-points, 926 bands, 165 eV screening cutoff) on 4 vCPUs (AMD EPYC), summing to 74 s.", "G₀W₀@r²SCAN quasiparticle energies with their ground state, 2 runs (10 atoms): 13 s (32 k-points, 460 bands, 100 eV screening cutoff) and 22 s (4 k-points, 1,789 bands, 260 eV screening cutoff) on 16 vCPUs (AMD EPYC).", "r²SCAN single point with band energies, 2 runs (10 atoms, 60 k-points): 6 s (bands at 1 k-point) and 8 s (bands at 10 k-points) on 4 vCPUs (AMD EPYC).", "r²SCAN+SOC single point with band energies (10 atoms, 60 k-points, with a search for the band edges over many further k-points): 12 s on 16 vCPUs (AMD EPYC).", "Together these used 18 vCPU-minutes."]}}